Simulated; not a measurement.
{"formula": "Li2GeO3", "space_group": "Cmc2_1", "property": "point defect", "of": {"defect": "Cl on O's site", "site": ["O", "8b", 0.1532, 0.1813, 0.3974]}, "method": {"name": "r²SCAN supercell at one k-point, searched from several starting structures in PBEsol, relaxed in VASP, given its energies by single points in our DFT code, corrected for its size, and set against HSE06's band edges", "program": "VASP 6.6.1 for the supercells' structures, with our DFT code for their energies, our DFT code for the band edges and the permittivity, and pydefect 0.10.1 for the correction", "known_error": "Twenty donors' levels were 0.15 eV from measured ones on average, but the seven deeper than 0.1 eV were 0.4 off and the worst 1.4; formation energies were 0.5 eV off for Schottky and Frenkel pairs, nearly all in halides, and a like calculation of neutral oxygen vacancies was 0.8 eV off. All those tests but the oxygen vacancies' had VASP's energies for the supercells, and not our DFT code's. The cells weren't relaxed again in our DFT code, which would usually change the energies only slightly. A capture's relaxation and emission peak are more sensitive to that."}, "notes": ["Charges from +1 to −1 were calculated, in a supercell of 72 atoms whose images lie 9.6 Å apart. There, at one mean-value k-point, away from Γ, VASP relaxed twelve defect structures with PBEsol, and then, with r²SCAN, the best at each charge that the defect held. A relaxation stops, often at its first step in the second functional, once it is predicted to gain under 4 meV more in the first or 8 meV in the second, and that gain is counted. One that runs out of steps may have up to 50 meV left. The size correction (after Kumagai and Oba) uses a static permittivity of 5.8 to 7.5 by axis. Of two sites it is on the one that is lowest at a charge of +1, by 1.06 eV in PBEsol. Its other charges were started only there, and on another site its levels may differ.", "The remaining notes are on the crystal's structure and ground state.", "The gap in r²SCAN is typically 20 to 30% too narrow, by our tests."], "caution": "Some of these results are doubtful; see the notes after them.", "values": {"host_band_gap_eV": 5.67, "stable_charges": [1, -1], "transition_levels": [{"charges": "+1/-1", "above_valence_band_eV": 4.3, "below_conduction_band_eV": 1.37}], "formation_energy_with_fermi_level_at_valence_band_top_eV": {"+1": -1.81, "0": 2.98, "-1": 6.79}, "formation_energy_with_fermi_level_in_mid_gap_eV": 1.02, "growth_for_these_energies": {"favours_the_defect": "most", "chemical_potentials_from_elements_at_0_K_eV": {"Cl": -1.86, "O": -2.73}, "in_equilibrium_with": ["elemental Ge", "solid Li₄Ge₅O₁₂ from the Materials Project", "solid LiCl from the Materials Project"]}}, "structure": {"cell": {"a": 9.583, "b": 5.449, "c": 4.852}, "sites": [["Li", "8b", 0.1755, 0.158, 0], ["Ge", "4a", 0, 0.3209, 0.4912], ["O", "4a", 0, 0.3655, 0.8621], ["O", "8b", 0.1532, 0.1813, 0.3974]], "relaxed_in": "r²SCAN", "starting_structure": "a measured one from the Crystallography Open Database"}, "ground_state": {"method": "r²SCAN", "program": "our DFT code", "energy_above_hull_meV_per_atom": 5, "magnetic_order": "none"}, "notes_on_the_results": {"notes": ["Aligned by the mean electrostatic potential, HSE06's valence-band top lies 0.84 eV below r²SCAN's, and its conduction-band bottom 0.35 eV above r²SCAN's, whose gap is 4.48 eV with the supercell's settings. Unless it is said below, a deep level stays put while those edges move, so its depth changes by that edge's shift.", "The formation energies and levels are from single points in our DFT code with r²SCAN, at the same k-point, on the structures that VASP relaxed: the perfect cell's and the defect's at charges of +1, 0 and −1. The elements' energies are our DFT code's too, as the chemical potentials are. The structures, the spins, the orbitals that decide which states count and the relaxation that follows a capture are VASP's. So are r²SCAN's own gap and band edges above, and the energy by which the perfect crystal traps a carrier, which therefore compares only roughly with the energies here.", "The level (+1/−1) takes more than one electron at once (negative U), and there the charge 0 lies 0.49 eV higher.", "At a charge of +1, it has 1 Ge at 2.16 Å and 3 Li at 2.28 to 2.43 Å, where O had 1 Ge at 1.72 Å and 3 Li at 1.93 Å. At a charge of −1, it has 3 Li at 2.23 to 2.43 Å and 1 Ge at 2.40 Å, where O had 1 Ge at 1.72 Å and 3 Li at 1.93 Å, and one O atom has moved 1.0 Å away from the defect's site.", "Cl₂ and O₂ are taken as no richer than at 1000 K and 1 bar, and all else is at 0 K. With the Fermi level less than 1.81 eV above the valence-band top its energy is below zero, so it would form until it had pushed the Fermi level back. The supercell's shape and volume were held, and the strain around this Cl reaches its images, so the formation energies may be too high or too low.", "Only the nearest neighbours are listed, so longer bonds may be left out. HSE06 often makes so wide a gap too narrow, by a few tenths of an eV or, in the widest, by over 2 eV, so levels may lie further from one edge or both than is given, and one just inside the true gap may be missed. The edges' error also passes into the formation energies of charged states, and of those with a shallow or localised carrier.", "At one or more charges, the potentials at the distant atoms, on which the correction for the supercell's size is aligned, disagree among themselves. So that correction is unusually uncertain there, and the values that it's likeliest to spoil aren't given.", "The remaining notes are on the crystal's structure and ground state.", "The crystal lies 5 meV per atom above another structure of this formula, one built by analogy with a form of Li₂SnO₃, in space group C2/c."]}, "run_times": {"this_property": ["Our DFT code, r²SCAN single point (12 atoms, 96 k-points): 5 s on 4 vCPUs (Intel Xeon 6975P-C).", "Our DFT code, HSE06 single point with band energies (12 atoms, 48 k-points, bands at 3 k-points): 31 s on 16 vCPUs (AMD EPYC).", "Our DFT code, r²SCAN single point with band energies (12 atoms, 162 k-points, bands at 4 k-points): 13 s on 4 vCPUs (AMD EPYC).", "Our DFT code, r²SCAN DFPT Γ-point phonons, permittivity and Born charges with their ground state (12 atoms, 96 k-points, further k-points of its own for the field's response): 35 s on 4 vCPUs (AMD EPYC 9R45).", "pydefect, finite-size charge corrections, 12 runs: 2 to 3 s each on 4 vCPUs, summing to 29 s.", "Our DFT code, r²SCAN single point, 4 runs (72 atoms, 1 k-point): from 21 s to 55 s (spin-polarised) on 4 vCPUs (Intel Xeon), summing to 2.1 min.", "Its runs, timed or not, include those on the perfect crystal, and any on an element, but not those behind its hull of competing phases."]}}